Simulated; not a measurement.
{"formula": "BaSb2S4", "space_group": "P2_1/c", "property": "band gap under pressure", "method": {"name": "r²SCAN+rVV10, from cells of slightly less and more volume with the shape and atoms relaxed, at 0 K", "program": "dft", "known_error": "In our tests of r²SCAN on nine mostly stiff crystals without moments, the gap's dE/d ln V was on average 1.0 eV from the measured one and its dE/dP 7 meV per GPa, though a soft crystal's error per GPa can be many times that."}, "notes": ["The slopes leave out spin–orbit coupling, which can change them.", "The remaining notes are on the crystal's structure and ground state.", "The gap in r²SCAN+rVV10 is typically 20 to 30% too narrow, by our tests."], "caution": "Some of these results are doubtful; see the notes after them.", "structure": {"cell": {"a": 8.977, "b": 8.211, "c": 20.525, "beta": 100.95}, "sites": [["Ba", "4e", 0.0183, 0.0529, 0.2981], ["Ba", "4e", 0.4778, 0.5428, 0.1912], ["Sb", "4e", 0.0757, 0.7031, 0.9693], ["Sb", "4e", 0.1991, 0.5237, 0.6241], ["Sb", "4e", 0.3464, 0.0023, 0.886], ["Sb", "4e", 0.3546, 0.1553, 0.504], ["S", "4e", 0.0037, 0.1633, 0.1517], ["S", "4e", 0.1302, 0.0052, 0.5739], ["S", "4e", 0.156, 0.1525, 0.9634], ["S", "4e", 0.2438, 0.6756, 0.7291], ["S", "4e", 0.2686, 0.1548, 0.7839], ["S", "4e", 0.278, 0.5559, 0.9152], ["S", "4e", 0.4227, 0.1543, 0.1536], ["S", "4e", 0.4626, 0.7066, 0.5604]], "relaxed_in": "r²SCAN+rVV10", "starting_structure": "a measured one from the Crystallography Open Database"}, "values": {"gap_slope_with_pressure_meV_per_GPa": -74.4, "gap_slope_with_log_volume_eV": 2.47, "least_direct_gap_slope_with_log_volume_eV": null, "hydrostatic_bulk_modulus_GPa": 33.2}, "ground_state": {"method": "r²SCAN+rVV10", "program": "dft", "energy_above_hull_meV_per_atom": 0, "band_gap_eV": 1.73, "band_gap_with_spin_orbit_eV": 1.7, "magnetic_order": "none"}, "notes_on_the_results": {"notes": ["With 2% less and more volume (steps of 0.02 in ln V), and the shape and atoms relaxed, the pressure changes by +0.71 and −0.62 GPa, which is a bulk modulus of 33.2 GPa. Each 1% of volume changes a by 0.30%, b by 0.30% and c by 0.37%, and the angles too.", "The r²SCAN+rVV10 gap changes by −50 meV when squeezed and by +49 meV when stretched, so dE/d ln V is 2.47 eV and dE/dP is −74.4 meV per GPa.", "The least direct gap changes by −49 meV when squeezed and by +39 meV when stretched. Those make no single slope. The squeezed side alone gives a dE/d ln V of 2.45 eV and the stretched side 1.94, and neither counts as a result."]}, "run_times": {"this_property": ["r²SCAN+rVV10 relaxation in a fixed cell, 7 runs (56 atoms, 32 k-points): from 42 s (4 steps) to 3.5 min (8 steps) on 16 vCPUs, summing to 14 min.", "r²SCAN+rVV10 single point with band energies, 3 runs (56 atoms, 9 k-points, bands at 34 k-points): 43 to 77 s each on 16 vCPUs (Intel Xeon), summing to 2.9 min.", "Together these used 4.4 vCPU-hours."]}}